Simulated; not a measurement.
{"series": "Cl on P's site in GaP, at each charge, as a scatterer of heat", "what_changes": "the charge", "about": "These values are gathered from the members' own records, and the series may have further members that aren't given here. A pair of members is compared in the methods that have both. The methods disagree on it if two put it in opposite orders, each by more than any stated margin, and it's otherwise too close to tell if one is within that margin. Signs are counted likewise. A percentage is null where the mean size is within the margin. Agreement between methods doesn't show that they're right.", "quantities": [{"quantity": "the thermal resistivity that 1e20 defects per cm³ add at 300 K, in m K/kW", "methods_and_checks": ["Each value is from VASP's force constants in that method, our T-matrix for one defect, and phono3py's Boltzmann equation, with our own sum over the three lowest branches. HSE06 and PBEsol take part of their force constants from r²SCAN, so the three aren't independent. Scattering by free carriers is left out, and for dopants that give them the measured added resistivity is typically four times r²SCAN's. For other impurities r²SCAN's is typically off by a factor of 1.6, either way. Both missed our pass mark of 1.5. Defects nearly always lower the conductivity, so the tally of signs says little here."], "members": [{"member": "a charge of +2", "r²SCAN": 17.8, "HSE06": 18.2, "PBEsol": 16.9}, {"member": "a charge of 0", "note": "It's rough in every method, for a reason that its own record gives. In r²SCAN the guest has moved 0.9 Å off the site of the P that it replaces, so it isn't a plain substitution.", "r²SCAN": 32.8, "HSE06": 33.2, "PBEsol": 31.2}], "agreement": {"all methods": {"on_each_member's_sign": {"agree": 2, "disagree": 0}, "on_each_pair's_order": {"agree": 1, "disagree": 0}}, "HSE06 against r²SCAN": {"on_each_member's_sign": {"agree": 2, "disagree": 0}, "on_each_pair's_order": {"agree": 1, "disagree": 0}, "mean_difference": 0.4, "mean_absolute_difference_as_percent_of_the_mean_size": 1.6, "mean_absolute_difference_in_changes_between_members_as_percent_of_their_mean_size": 0.0}, "PBEsol against r²SCAN": {"on_each_member's_sign": {"agree": 2, "disagree": 0}, "on_each_pair's_order": {"agree": 1, "disagree": 0}, "mean_difference": -1.25, "mean_absolute_difference_as_percent_of_the_mean_size": 4.9, "mean_absolute_difference_in_changes_between_members_as_percent_of_their_mean_size": 4.7}}}, {"quantity": "the fall in the conductivity, as a mean over directions, at 300 K with 1e20 defects per cm³, in per cent", "methods_and_checks": ["Each value is from VASP's force constants in that method, our T-matrix for one defect, and phono3py's Boltzmann equation, with our own sum over the three lowest branches. HSE06 and PBEsol take part of their force constants from r²SCAN, so the three aren't independent. Scattering by free carriers is left out, and for dopants that give them the measured added resistivity is typically four times r²SCAN's. For other impurities r²SCAN's is typically off by a factor of 1.6, either way. Both missed our pass mark of 1.5. Defects nearly always lower the conductivity, so the tally of signs says little here."], "members": [{"member": "a charge of +2", "r²SCAN": 64.6, "HSE06": 67.3, "PBEsol": 62.4}, {"member": "a charge of 0", "note": "It's rough in every method, for a reason that its own record gives. In r²SCAN the guest has moved 0.9 Å off the site of the P that it replaces, so it isn't a plain substitution.", "r²SCAN": 77.1, "HSE06": 79.0, "PBEsol": 75.4}], "agreement": {"margin": 1.0, "all methods": {"on_each_member's_sign": {"agree": 2, "disagree": 0}, "on_each_pair's_order": {"agree": 1, "disagree": 0}}, "HSE06 against r²SCAN": {"on_each_member's_sign": {"agree": 2, "disagree": 0}, "on_each_pair's_order": {"agree": 1, "disagree": 0}, "mean_difference": 2.3, "mean_absolute_difference_as_percent_of_the_mean_size": 3.2, "mean_absolute_difference_in_changes_between_members_as_percent_of_their_mean_size": 6.4}, "PBEsol against r²SCAN": {"on_each_member's_sign": {"agree": 2, "disagree": 0}, "on_each_pair's_order": {"agree": 1, "disagree": 0}, "mean_difference": -1.95, "mean_absolute_difference_as_percent_of_the_mean_size": 2.8, "mean_absolute_difference_in_changes_between_members_as_percent_of_their_mean_size": 4.0}}}, {"quantity": "the guest's mean stiffness against being moved alone, as a change in per cent from that of the atom that it replaces", "methods_and_checks": ["Each value is from VASP's force constants in that method, our T-matrix for one defect, and phono3py's Boltzmann equation, with our own sum over the three lowest branches. HSE06 and PBEsol take part of their force constants from r²SCAN, so the three aren't independent. Scattering by free carriers is left out, and for dopants that give them the measured added resistivity is typically four times r²SCAN's. For other impurities r²SCAN's is typically off by a factor of 1.6, either way. Both missed our pass mark of 1.5."], "members": [{"member": "a charge of +2", "r²SCAN": -81.0, "HSE06": -82.0, "PBEsol": -81.0}, {"member": "a charge of 0", "note": "It's rough in every method, for a reason that its own record gives. In r²SCAN the guest has moved 0.9 Å off the site of the P that it replaces, so it isn't a plain substitution.", "r²SCAN": -65.0, "HSE06": -67.0, "PBEsol": -67.0}], "agreement": {"margin": 2.0, "all methods": {"on_each_member's_sign": {"agree": 2, "disagree": 0}, "on_each_pair's_order": {"agree": 1, "disagree": 0}}, "HSE06 against r²SCAN": {"on_each_member's_sign": {"agree": 2, "disagree": 0}, "on_each_pair's_order": {"agree": 1, "disagree": 0}, "mean_difference": -1.5, "mean_absolute_difference_as_percent_of_the_mean_size": 2.1, "mean_absolute_difference_in_changes_between_members_as_percent_of_their_mean_size": 6.2}, "PBEsol against r²SCAN": {"on_each_member's_sign": {"agree": 2, "disagree": 0}, "on_each_pair's_order": {"agree": 1, "disagree": 0}, "mean_difference": -1.0, "mean_absolute_difference_as_percent_of_the_mean_size": 1.4, "mean_absolute_difference_in_changes_between_members_as_percent_of_their_mean_size": 12.5}}}]}